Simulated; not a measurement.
{"formula": "CaZn2(O2)(PO4)2", "space_group": "Pbcn", "property": "effective masses", "method": {"name": "r²SCAN without spin–orbit coupling or phonons, as the bare bands' conductivity masses, averaged over each edge's carriers at 300 K", "program": "The DFT code and BoltzTraP2 26.3.1"}, "notes": ["A carrier's mass is the harmonic mean over directions.", "The distance to the next band is the least at one k-point, among the states within 0.1 eV of the edge.", "The moments are held in their order, which a real crystal may have lost at 300 K. Another order, even of nearly the same energy, can halve or double a heavy mass.", "Values are capped at 50 mₑ. A heavier mass is only rough, and the interpolation's noise can make it far too light.", "Coordinates of k are in the reciprocal axes of the conventional cell.", "The remaining notes are on the crystal's structure and ground state.", "Where the moments lie on non-metals, the gap in r²SCAN can be far narrower than a hybrid functional's.", "r²SCAN can choose the wrong magnetic order, or give one to a crystal that really has none."], "caution": "Some of these results are doubtful; see the notes after them.", "values": {"electron_mass_mₑ": "over 50", "electron_masses_by_direction_mₑ": {"along c": "over 50", "along b": "over 50", "along a": "over 50"}, "electron_density_of_states_mass_mₑ": 31, "effective_density_of_conduction_states_at_300_K_per_cm3": 4.2e+21, "conduction_bottom_at": "zone-boundary point k = (0, 0.5, 0.5)", "distance_to_the_next_conduction_band_of_its_spin_eV": 0.0, "hole_mass_mₑ": 10, "hole_masses_by_direction_mₑ": {"along c": 7.7, "along b": 8.7, "along a": 23}, "hole_density_of_states_mass_mₑ": 15, "effective_density_of_valence_states_at_300_K_per_cm3": 1.5e+21, "valence_top_at": "zone-boundary point k = (0.5, 0.5, 0)", "distance_to_the_next_valence_band_of_its_spin_eV": 0.0}, "structure": {"cell": {"a": 16.463, "b": 7.43, "c": 6.655}, "sites": [["Ca", "4c", 0, 0.1215, 0.25], ["Zn", "8d", 0.2132, 0.4875, 0.2171], ["P", "8d", 0.1491, 0.1768, 0.9608], ["O", "8d", 0.0225, 0.4392, 0.4783], ["O", "8d", 0.0738, 0.0581, 0.9535], ["O", "8d", 0.1424, 0.2853, 0.1589], ["O", "8d", 0.1552, 0.2948, 0.7748], ["O", "8d", 0.2275, 0.0561, 0.9702]], "relaxed_in": "r²SCAN", "starting_structure": "a calculated one from the Alexandria database"}, "ground_state": {"method": "r²SCAN", "program": "dft", "energy_above_hull_meV_per_atom": 35, "magnetic_order": "antiferromagnetic"}, "notes_on_the_results": {"notes": ["The conduction band comes within 0.02 eV of its bottom at the zone-boundary point k = (0.5, 0.5, 0) too.", "Electrons, whose edge lies at the zone-boundary point k = (0, 0.5, 0.5): 750 mₑ along c, 3200 along b and 14000 along a, with a harmonic mean of 1800. Their band comes within 0.02 eV of that edge at the zone-boundary point k = (0.5, 0.5, 0), where the gap counts as direct. Their density-of-states mass, with all bands and valleys, is 30.6 mₑ. Two bands of one spin meet at the edge, to within 5 meV.", "Two bands of one spin meet at the valence top, to within 5 meV.", "The gap of these bands, 1.81 eV, is well under HSE06's, 3.43, so their edges may be other states than the real ones, or have other shapes."], "on_the_method": {"known_error": "We have no test on magnets or on bands as narrow as its electrons' and holes', whose masses depend strongly on the functional, and whose real carriers often hop as small polarons."}}, "run_times": {"this_property": ["r²SCAN single point with band energies, 8 runs (60 atoms, 60 k-points, spin-polarised): from 57 s (bands at 1 k-point) to 5.7 min (bands at 160 k-points) on 16 vCPUs, summing to 32 min.", "BoltzTraP2, band interpolation and Boltzmann transport (60 atoms, 36 bands, 308 irreducible k-points): 7 s on 4 vCPUs (Intel Xeon).", "Together these used 8.4 vCPU-hours."]}}